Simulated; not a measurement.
{"formula": "Ca2CuZn5", "space_group": "Cmcm", "property": "optical response and colour of a metal", "method": {"name": "r²SCAN", "program": "dft", "known_error": "In our tests on 21 metals, its reflectance near 633 nm missed the measured one by 4 percentage points in the median, but by 19 to 28 in copper, TiN and AuAl₂, and in an earlier test by 38 in VN."}, "notes": ["The spectrum is that of independent particles, without local fields or spin–orbit coupling. The free electrons' damping isn't calculated, but taken as 0.1 eV. The transitions between bands are smeared by 0.1 eV, and their lifetimes, which would smooth peaks and dips, are left out.", "A reflectance is a flat surface's at normal incidence, and the colour is that of its mirror reflection in daylight. They and ε are means over polarisations. The film is free-standing and has that mean ε, and the sunlight is AM1.5G. The sphere is far smaller than the wavelength, and a value for a range is a mean over photon energy.", "The lowest plasmon is taken as the first energy at which ε₁ rises through zero with an ε₂ under 2, or under 5 if that zero is sharp. The strongest peak of energy loss can lie far higher. Over 8 eV ε₁ often grazes zero, so the plasmon can be many eV wide, and another zero could have counted. Its energy hasn't been tested against measurement."], "values": {"unscreened_plasma_energy_of_free_electrons_eV": 4.54, "least_unscreened_plasma_energy_over_polarisations_eV": 3.73, "polarisation_of_plasmon_and_onset": "along c", "lowest_plasmon_eV": 10.99, "interband_onset_eV": null, "reflectance_percent": {"450 nm": 71, "550 nm": 74, "633 nm": 77, "650 nm": 77}, "permittivity_at_633_nm": {"ε1": -17, "ε2": 13}, "interband_ε2": {"0.5 eV": 108, "0.75 eV": 80, "1 eV": 54, "1.25 eV": 34, "1.5 eV": 24, "2 eV": 12, "3 eV": 5.6, "5 eV": 3.9}, "plasmonic_quality_−ε1/ε2_at_633_nm": 1.3, "colour_CIELAB": {"L*": 89, "a*": 0, "b*": 3, "C*": 3}, "sunlight_absorbed_by_an_opaque_piece_percent": 24, "daylight_through_a_10_nm_film_percent": 30, "width_of_hyperbolic_range_eV": 0.0, "absorption_of_a_small_sphere_in_water_um2_per_um3": {"400 to 700 nm": 21, "700 to 1350 nm": 3.0}, "mean_interband_ε2_from_800_to_2500_nm": 56}, "structure": {"cell": {"a": 4.332, "b": 15.85, "c": 8.885}, "sites": [["Ca", "4a", 0, 0, 0], ["Ca", "4c", 0, 0.1985, 0.25], ["Cu", "4c", 0, 0.5594, 0.25], ["Zn", "4c", 0, 0.4034, 0.25], ["Zn", "8f", 0, 0.1847, 0.6095], ["Zn", "8f", 0, 0.3492, 0.5229]], "relaxed_in": "r²SCAN", "starting_structure": "a calculated one from the Alexandria database"}, "ground_state": {"method": "r²SCAN", "program": "dft", "energy_above_hull_meV_per_atom": 62, "magnetic_order": "none"}, "notes_on_the_results": {"notes": ["The free electrons' plasma energy is 4.54 eV (4.7 along a, 3.7 along b and 5.1 along c). The plasmon is given for light polarised along c, where the crystal conducts best. With the transitions between bands, the lowest plasmon lies at 10.99 eV, where that polarisation's ε₁ rises through zero and ε₂, with the free electrons' part, is 0.64.", "For light polarised along c, the ε₂ of the transitions between bands is already over 1 at 0.3 eV, the lowest energy that is looked at, so no onset is given. A clear window, in which it stays under 1 just above the plasmon, is looked for only where the plasmon lies under 5 eV.", "At 633 nm, by axis, ε is −12 + 19i along a, −18 + 13i along b and −21 + 8.5i along c. Depending on the polarisation, it reflects 67% along a, 78% along b and 86% along c, a contrast of 19 points.", "The absorption of a small sphere of it in water has no strong, clear peak between 0.5 and 5 eV, but rises to 128 μm² per μm³ by 5 eV. The sphere's plasmon needs ε₁ near −3.5 and a small ε₂."]}, "run_times": {"this_property": ["r²SCAN single point with independent-particle optics (16 atoms, 240 k-points, 60-point k-mesh for the optics, 211 bands, k·p interpolation between the k-points): 80 s on 16 vCPUs (Intel Xeon)."]}}